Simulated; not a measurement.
{"series": "Wet etching by HCl, with 3 further water molecules: Si–OH, with OH or OSiH₃ on the centre", "what_changes": "the number of OSiH₃ groups on the centre", "about": "These values are gathered from the members' own records, and the series may have further members that aren't given here. A pair of members is compared in the methods that have both. The methods disagree on it if two put it in opposite orders, each by more than any stated margin, and it's otherwise too close to tell if one is within that margin. Signs are counted likewise. A percentage is null where the mean size is within the margin. Agreement between methods doesn't show that they're right.", "quantities": [{"quantity": "the free-energy barrier at 25 °C, in kJ/mol, as the largest rise from the separate reactants, their complex or an intermediate", "methods_and_checks": ["Each cluster is a free molecule, whose name gives the bond that breaks after a dash, or as atoms 1 and 2 of its SMILES, and one step's rate isn't a film's etch rate. The functionals' values are def2-TZVPD single points by PySCF 2.15.1, in SMD water unless another continuum is named, on B3LYP-D4's structures, which a learned potential proposed, and with B3LYP-D4's vibrations. Any CCSD(T) is Psi4 1.11's DLPNO, with MP2's correction to the basis limit and ωB97M-V's solvation. The separate reactants are the cluster alone, and the etchant with its waters, each at 1 mol/L but for water, which is pure. Every method's barrier is along the path whose top is the lowest found by ωB97M-V, though it may start from a minimum beside that path, and every method's highest free energy is on that same path, which needn't be the lowest by the other methods. These calculations missed their check against measurements. ωB97M-V's barriers are 13 kJ/mol (17%) off on average for molecules in water, and order 49 of 53 clearly different pairs rightly, but its differences are about as far off as the measured ones are large. Against films' etch rates it's 27 kJ/mol (30%) off for Si, Ge and their compounds, and 44 (54%) too low for metals' oxides. It orders only 24 of 35 clear pairs of films rightly, and wrongly makes nitride faster than silica in dilute HF, and Ge slower than Si in H₂O₂.", "The etchant's parts start together, and the cost of bringing them together from a dilute bath is left out."], "members": [{"member": "Si(OH)₃–OH", "note": "Associative. Its zero leaves out the coming together of Cl⁻ and H₃O⁺ from a dilute bath, whose free energy is +22 kJ/mol by ωB97M-V at 1 mol/L, from three waters round each.", "ωB97M-V": 71.7, "PBE0-D3(BJ)": 78.8, "r²SCAN-D4": 80.1, "LC-ωPBE-D3(BJ)": 76.2, "CCSD(T)": 70.4, "ωB97M-V in C-PCM": 70.8}, {"member": "Si(OSiH₃)₃–OH", "note": "Direct. Its zero leaves out the coming together of Cl⁻ and H₃O⁺ from a dilute bath, whose free energy is +22 kJ/mol by ωB97M-V at 1 mol/L, from three waters round each.", "ωB97M-V": 77.1, "PBE0-D3(BJ)": 88.1, "r²SCAN-D4": 88.9, "LC-ωPBE-D3(BJ)": 79.4, "ωB97M-V in C-PCM": 76.3}], "agreement": {"margin": 4.0, "all methods": {"on_each_member's_sign": {"agree": 2, "disagree": 0}, "on_each_pair's_order": {"agree": 0, "disagree": 0, "too_close_to_tell": 1}}, "PBE0-D3(BJ) against ωB97M-V": {"on_each_member's_sign": {"agree": 2, "disagree": 0}, "on_each_pair's_order": {"agree": 1, "disagree": 0}, "mean_difference": 9.05, "mean_absolute_difference_as_percent_of_the_mean_size": 12.2, "mean_absolute_difference_in_changes_between_members_as_percent_of_their_mean_size": 72.2}, "r²SCAN-D4 against ωB97M-V": {"on_each_member's_sign": {"agree": 2, "disagree": 0}, "on_each_pair's_order": {"agree": 1, "disagree": 0}, "mean_difference": 10.1, "mean_absolute_difference_as_percent_of_the_mean_size": 13.6, "mean_absolute_difference_in_changes_between_members_as_percent_of_their_mean_size": 63.0}, "LC-ωPBE-D3(BJ) against ωB97M-V": {"on_each_member's_sign": {"agree": 2, "disagree": 0}, "on_each_pair's_order": {"agree": 0, "disagree": 0, "too_close_to_tell": 1}, "mean_difference": 3.4, "mean_absolute_difference_as_percent_of_the_mean_size": 4.6, "mean_absolute_difference_in_changes_between_members_as_percent_of_their_mean_size": 40.7}, "ωB97M-V in C-PCM against ωB97M-V": {"on_each_member's_sign": {"agree": 2, "disagree": 0}, "on_each_pair's_order": {"agree": 1, "disagree": 0}, "mean_difference": -0.85, "mean_absolute_difference_as_percent_of_the_mean_size": 1.1, "mean_absolute_difference_in_changes_between_members_as_percent_of_their_mean_size": 1.9}}}, {"quantity": "the path's highest free energy above the separate reactants at 25 °C, in kJ/mol", "methods_and_checks": ["Each cluster is a free molecule, whose name gives the bond that breaks after a dash, or as atoms 1 and 2 of its SMILES, and one step's rate isn't a film's etch rate. The functionals' values are def2-TZVPD single points by PySCF 2.15.1, in SMD water unless another continuum is named, on B3LYP-D4's structures, which a learned potential proposed, and with B3LYP-D4's vibrations. Any CCSD(T) is Psi4 1.11's DLPNO, with MP2's correction to the basis limit and ωB97M-V's solvation. The separate reactants are the cluster alone, and the etchant with its waters, each at 1 mol/L but for water, which is pure. Every method's barrier is along the path whose top is the lowest found by ωB97M-V, though it may start from a minimum beside that path, and every method's highest free energy is on that same path, which needn't be the lowest by the other methods. These calculations missed their check against measurements. ωB97M-V's barriers are 13 kJ/mol (17%) off on average for molecules in water, and order 49 of 53 clearly different pairs rightly, but its differences are about as far off as the measured ones are large. Against films' etch rates it's 27 kJ/mol (30%) off for Si, Ge and their compounds, and 44 (54%) too low for metals' oxides. It orders only 24 of 35 clear pairs of films rightly, and wrongly makes nitride faster than silica in dilute HF, and Ge slower than Si in H₂O₂.", "The etchant's parts start together, and the cost of bringing them together from a dilute bath is left out."], "members": [{"member": "Si(OH)₃–OH", "ωB97M-V": 71.7, "PBE0-D3(BJ)": 78.8, "r²SCAN-D4": 80.1, "LC-ωPBE-D3(BJ)": 76.2, "CCSD(T)": 70.4, "ωB97M-V in C-PCM": 70.8}, {"member": "Si(OSiH₃)₃–OH", "ωB97M-V": 77.1, "PBE0-D3(BJ)": 88.1, "r²SCAN-D4": 88.9, "LC-ωPBE-D3(BJ)": 79.4, "ωB97M-V in C-PCM": 76.3}], "agreement": {"margin": 4.0, "all methods": {"on_each_member's_sign": {"agree": 2, "disagree": 0}, "on_each_pair's_order": {"agree": 0, "disagree": 0, "too_close_to_tell": 1}}, "PBE0-D3(BJ) against ωB97M-V": {"on_each_member's_sign": {"agree": 2, "disagree": 0}, "on_each_pair's_order": {"agree": 1, "disagree": 0}, "mean_difference": 9.05, "mean_absolute_difference_as_percent_of_the_mean_size": 12.2, "mean_absolute_difference_in_changes_between_members_as_percent_of_their_mean_size": 72.2}, "r²SCAN-D4 against ωB97M-V": {"on_each_member's_sign": {"agree": 2, "disagree": 0}, "on_each_pair's_order": {"agree": 1, "disagree": 0}, "mean_difference": 10.1, "mean_absolute_difference_as_percent_of_the_mean_size": 13.6, "mean_absolute_difference_in_changes_between_members_as_percent_of_their_mean_size": 63.0}, "LC-ωPBE-D3(BJ) against ωB97M-V": {"on_each_member's_sign": {"agree": 2, "disagree": 0}, "on_each_pair's_order": {"agree": 0, "disagree": 0, "too_close_to_tell": 1}, "mean_difference": 3.4, "mean_absolute_difference_as_percent_of_the_mean_size": 4.6, "mean_absolute_difference_in_changes_between_members_as_percent_of_their_mean_size": 40.7}, "ωB97M-V in C-PCM against ωB97M-V": {"on_each_member's_sign": {"agree": 2, "disagree": 0}, "on_each_pair's_order": {"agree": 1, "disagree": 0}, "mean_difference": -0.85, "mean_absolute_difference_as_percent_of_the_mean_size": 1.1, "mean_absolute_difference_in_changes_between_members_as_percent_of_their_mean_size": 1.9}}}, {"quantity": "the free energy of the whole reaction with the neutral reagent, between separate molecules with no explicit water at 25 °C, in kJ/mol", "methods_and_checks": ["Each cluster is a free molecule, whose name gives the bond that breaks after a dash, or as atoms 1 and 2 of its SMILES, and one step's rate isn't a film's etch rate. The functionals' values are def2-TZVPD single points by PySCF 2.15.1, in SMD water unless another continuum is named, on B3LYP-D4's structures, which a learned potential proposed, and with B3LYP-D4's vibrations. Any CCSD(T) is Psi4 1.11's DLPNO, with MP2's correction to the basis limit and ωB97M-V's solvation. The separate reactants are the cluster alone, and the etchant with its waters, each at 1 mol/L but for water, which is pure.", "Against eight measured equilibria, ωB97M-V's net reactions are 28 kJ/mol (109%) too favourable for the four in which HF replaces a borate's OH, and 6 (47%) off on average for the rest."], "members": [{"member": "Si(OH)₃–OH", "ωB97M-V": 9.7, "PBE0-D3(BJ)": 4.7, "r²SCAN-D4": 9.4, "LC-ωPBE-D3(BJ)": 8.0, "CCSD(T)": 10.3, "ωB97M-V in C-PCM": 15.2}, {"member": "Si(OSiH₃)₃–OH", "ωB97M-V": 9.4, "PBE0-D3(BJ)": 4.8, "r²SCAN-D4": 9.9, "LC-ωPBE-D3(BJ)": 7.4, "CCSD(T)": 8.7, "ωB97M-V in C-PCM": 14.8}], "agreement": {"margin": 4.0, "all methods": {"on_each_member's_sign": {"agree": 2, "disagree": 0}, "on_each_pair's_order": {"agree": 0, "disagree": 0, "too_close_to_tell": 1}}, "PBE0-D3(BJ) against ωB97M-V": {"on_each_member's_sign": {"agree": 2, "disagree": 0}, "on_each_pair's_order": {"agree": 0, "disagree": 0, "too_close_to_tell": 1}, "mean_difference": -4.8, "mean_absolute_difference_as_percent_of_the_mean_size": 50.3, "mean_absolute_difference_in_changes_between_members_as_percent_of_their_mean_size": null}, "r²SCAN-D4 against ωB97M-V": {"on_each_member's_sign": {"agree": 2, "disagree": 0}, "on_each_pair's_order": {"agree": 0, "disagree": 0, "too_close_to_tell": 1}, "mean_difference": 0.1, "mean_absolute_difference_as_percent_of_the_mean_size": 4.2, "mean_absolute_difference_in_changes_between_members_as_percent_of_their_mean_size": null}, "LC-ωPBE-D3(BJ) against ωB97M-V": {"on_each_member's_sign": {"agree": 2, "disagree": 0}, "on_each_pair's_order": {"agree": 0, "disagree": 0, "too_close_to_tell": 1}, "mean_difference": -1.85, "mean_absolute_difference_as_percent_of_the_mean_size": 19.4, "mean_absolute_difference_in_changes_between_members_as_percent_of_their_mean_size": null}, "CCSD(T) against ωB97M-V": {"on_each_member's_sign": {"agree": 2, "disagree": 0}, "on_each_pair's_order": {"agree": 0, "disagree": 0, "too_close_to_tell": 1}, "mean_difference": -0.05, "mean_absolute_difference_as_percent_of_the_mean_size": 6.8, "mean_absolute_difference_in_changes_between_members_as_percent_of_their_mean_size": null}, "ωB97M-V in C-PCM against ωB97M-V": {"on_each_member's_sign": {"agree": 2, "disagree": 0}, "on_each_pair's_order": {"agree": 0, "disagree": 0, "too_close_to_tell": 1}, "mean_difference": 5.45, "mean_absolute_difference_as_percent_of_the_mean_size": 57.1, "mean_absolute_difference_in_changes_between_members_as_percent_of_their_mean_size": null}}}]}